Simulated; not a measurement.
{"property": "how strain changes a point defect's energies", "host": "rock-salt TiC", "formula": "TiC", "defect": "Zn on a site of Ti", "symbol": "Zn_Ti", "method": "Plane-wave PAW DFT, in a supercell of 128 sites with 6×6×6 k-points, Methfessel–Paxton smearing of 0.2 eV and the defect's own symmetry, at 0 K and without vibrations, dispersion or spin–orbit coupling. It started on that site and was rattled and relaxed, and no other site was searched. PBEsol relaxed the atoms to 0.005 eV/Å without strain, and to 0.01 at each strain of the series. r²SCAN and RPBE each moved the atoms again, without strain. Each method has its own lattice and elastic constants, and its cutoff's middle is 390 eV in PBEsol, 450 eV in r²SCAN and 390 eV in RPBE. Each relaxed cell was searched for lower electronic states of that symmetry. A strained one starts from the unstrained structure and magnetic order, so another form may come lower under strain. Dipoles come from the stress less the perfect supercell's, averaged over the defect's own symmetry.", "known_error": "On about 4×4×4 k-points the main method (PBEsol, or RPBE in Fe, Co and Ni) missed 63 measured volumes of solutes and vacancies in elemental metals by just over 25% of their mean size on average, with every clear sign right, which narrowly fails a mark that was set beforehand. It was worst in iron and for both vacancies that were checked, whose contractions came out about twice the measured ones. No compound was checked. The series' departures from straight lines depend on the k-mesh, and are unsure.", "definitions": "Strain and stress are positive in tension. The conventional cell's a lies along x and its b in the plane of x and y, and tensors are listed as xx, yy, zz, yz, xz and xy. The elastic dipole is minus the formation energy's slope in the strain, with the atoms' chemical potentials fixed. The relaxation volume is that energy's slope in the pressure, where 1 Å³ is 6.24 meV/GPa. It's the crystal's change of volume at a fixed number of sites. An atom's listed neighbours are only its nearest, and may leave out bonds that are over about a tenth longer. Under biaxial strain the crystal is a film on the named plane with a free face, and under uniaxial stress a bar along the named direction with free sides, both by linear elasticity.", "notes": [], "host_crystal": {"space_group": "Fm-3m", "a_b_c_Å": {"PBEsol": [4.293, 4.293, 4.293], "r²SCAN": [4.327, 4.327, 4.327], "RPBE": [4.359, 4.359, 4.359]}, "volume_per_atom_Å3": {"PBEsol": 9.89, "r²SCAN": 10.13, "RPBE": 10.36}, "bulk_modulus_GPa": {"PBEsol": 268, "r²SCAN": 263, "RPBE": 238}, "elastic_constants_in_PBEsol_GPa": {"C11": 556, "C12": 124, "C44": 173}}, "structure_in_PBEsol": {"point_group_within_0.04_Å": "m-3m", "in_words": "One Zn has 6 C at 2.21 Å, and lies on a site of Ti, which in the perfect crystal has 6 neighbours at a mean 2.15 Å.", "nearest_atoms_Å": ["Zn 0.00 0.00 0.00", "C 2.21 0.00 0.00", "C 0.00 0.00 -2.21", "C 0.00 0.00 2.21", "C 0.00 -2.21 0.00", "C 0.00 2.21 0.00", "C -2.21 0.00 0.00"]}, "Bader_charges_and_volumes_in_PBEsol": "Zn +0.93 e and 9.1 Å³; the perfect host's C -1.66 e and 11.8 Å³; the perfect host's Ti +1.66 e and 8.0 Å³", "elastic_dipole_eV": {"PBEsol": [2.9, 2.9, 2.9, 0.0, 0.0, 0.0], "r²SCAN": [3.0, 3.0, 3.0, 0.0, 0.0, 0.0], "RPBE": [3.4, 3.4, 3.4, 0.0, 0.0, 0.0]}, "relaxation_volume_Å3": {"PBEsol": 1.7, "r²SCAN": 1.9, "RPBE": 2.3}, "slopes_of_the_formation_energy": {"meV_per_%_of_biaxial_strain": {"(0 0 1)": {"PBEsol": -44, "r²SCAN": -46, "RPBE": -51}}, "meV_per_%_of_strain_under_uniaxial_stress": {"[1 0 0]": {"PBEsol": -18, "r²SCAN": -18, "RPBE": -21}}}, "agreement_of_the_methods": "Each of the defect's volumes and slopes has 3 methods. Of the 3 that aren't close to zero, they agree on every sign, and their range is a median 13% of the largest size.", "series_in_PBEsol": {"hydrostatic_pressure": {"volume_change_%": [-1.5, 0.0, 1.5], "pressure_GPa": [4.15, 0.0, -3.89], "defect": {"change_in_formation_energy_meV": [41, 0, -44], "mean_distance_from_Zn_to_its_6_nearest_C_Å": [2.197, 2.21, 2.224]}}, "biaxial_strain_on_(0 0 1)": {"strain_%": [-2.0, -1.0, 0.0, 1.0, 2.0], "stress_GPa": [-14.02, -6.61, 0.0, 5.9, 11.16], "volume_change_per_unit_strain": 1.55, "defect": {"change_in_formation_energy_meV": [18, 28, 0, -59, -142], "mean_distance_from_Zn_to_its_6_nearest_C_Å": [2.18, 2.196, 2.21, 2.224, 2.237]}}, "uniaxial_stress_along_[1 0 0]": {"strain_%": [-1.0, 0.0, 1.0], "stress_GPa": [-5.38, 0.0, 4.84], "volume_change_per_unit_strain": 0.64, "defect": {"change_in_formation_energy_meV": [8, 0, -28], "mean_distance_from_Zn_to_its_6_nearest_C_Å": [2.204, 2.21, 2.215]}}}, "run_times": ["PBEsol relaxation, in the DFT code (128 atoms): 27 s on 32 vCPUs (AMD EPYC).", "PBEsol relaxation and search for lower states of the perfect supercell, in the DFT code (128 atoms): 54 s on 32 vCPUs (AMD EPYC).", "PBEsol relaxation and search for lower states, in the DFT code (128 atoms): 166 s on 32 vCPUs (AMD EPYC).", "PBEsol relaxations and searches for lower states under strain of the perfect supercell, in the DFT code, 3 runs (128 atoms): 163 to 793 s each on 32 vCPUs (AMD EPYC).", "PBEsol relaxations and searches for lower states under strain, in the DFT code, 3 runs (128 atoms): 487 to 1,181 s each on 32 vCPUs (AMD EPYC, Intel Xeon).", "r²SCAN relaxation and search for lower states of the perfect supercell, in the DFT code (128 atoms): 128 s on 32 vCPUs (AMD EPYC).", "r²SCAN relaxation and search for lower states, in the DFT code (128 atoms): 269 s on 32 vCPUs (AMD EPYC).", "RPBE relaxation and search for lower states of the perfect supercell, in the DFT code (128 atoms): 79 s on 32 vCPUs (AMD EPYC).", "RPBE relaxation and search for lower states, in the DFT code (128 atoms): 214 s on 32 vCPUs (AMD EPYC)."]}